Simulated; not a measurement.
{"formula": "BiMg2O2(PO4)", "space_group": "Pnma", "property": "point defect", "of": {"defect": "Bi on Mg's site", "site": ["Mg", "4c", 0.4058, 0.25, 0.7984]}, "method": {"name": "r²SCAN supercell at one k-point, searched from several starting structures in PBEsol, corrected for its size, and set against HSE06's band edges", "program": "VASP 6.6.1, with our DFT code for the band edges and the permittivity, and pydefect 0.10.1 for the correction"}, "notes": ["Only the nearest neighbours are listed, so longer bonds may be left out. In such a compound of Bi, HSE06's gap may be too wide as well as too narrow, and the levels' depths err with it. The edges' error also passes into the formation energies of charged states, and of those with a shallow or localised carrier.", "The remaining notes are on the crystal's structure and ground state.", "With spin–orbit coupling a gap in r²SCAN is usually too narrow, so it needn't be nearer the real one than the gap without."], "caution": "The crystal's structure or ground state is in some doubt; see the notes after the results.", "structure": {"cell": {"a": 11.901, "b": 5.286, "c": 7.808}, "sites": [["Bi", "4c", 0.0971, 0.25, 0.0088], ["Mg", "4c", 0.4011, 0.25, 0.1906], ["Mg", "4c", 0.4058, 0.25, 0.7984], ["P", "4c", 0.1983, 0.25, 0.4823], ["O", "4c", 0.2551, 0.25, 0.3068], ["O", "4c", 0.284, 0.25, 0.6274], ["O", "8d", 0.0045, 0.5019, 0.8281], ["O", "8d", 0.1245, 0.0077, 0.4946]], "relaxed_in": "r²SCAN", "starting_structure": "a calculated one from the Materials Project"}, "values": {"host_band_gap_eV": 5.08, "stable_charges": [1, -1], "further_charges_may_be_stable": true, "transition_levels": [{"charges": "+1/-1", "above_valence_band_eV": 4.14, "below_conduction_band_eV": 0.94}], "formation_energy_with_fermi_level_at_valence_band_top_eV": {"+1": -1.77, "0": 2.37, "-1": 6.5, "-2": 11.61, "-3": 16.76}, "formation_energy_with_fermi_level_in_mid_gap_eV": 0.77, "growth_for_these_energies": {"favours_the_defect": "most", "chemical_potentials_from_elements_at_0_K_eV": {"Bi": 0.0, "Mg": -3.86}, "in_equilibrium_with": ["elemental Bi", "solid BiMgO(PO₄) (structure by analogy)", "solid Bi₂₄O₃₃(PO₄)₂ (structure by analogy)"]}, "opposite_growth": {"chemical_potentials_from_elements_at_0_K_eV": {"Bi": -1.78, "Mg": -4.85}, "in_equilibrium_with": ["O₂ gas at 1000 K and 1 bar", "solid MgO from the Materials Project", "solid Mg₃(PO₄)₂ from the Materials Project"], "adds_to_formation_energy_eV": 0.79}, "capture_of_a_carrier": {"charge_before": -1, "captures": "hole", "zero_phonon_line_eV": 4.14, "relaxation_energy_eV": 1.08, "mean_phonon_energy_meV": 43, "huang_rhys_factor": 24.8, "classical_barrier_to_nonradiative_capture_eV": 2.18, "emission_peak_if_radiative_eV": 3.06, "emission_width_at_300_K_eV": 0.61}}, "ground_state": {"method": "r²SCAN", "program": "our DFT code", "energy_above_hull_meV_per_atom": 0, "magnetic_order": "none"}, "notes_on_the_results": {"notes": ["Charges from +3 to −3 were calculated, in a supercell of 80 atoms whose images lie 9.4 Å apart. There, at one mean-value k-point, away from Γ, VASP relaxed 28 defect structures with PBEsol, and then, with r²SCAN, the best at each charge that the defect held. A relaxation stops, often at its first step in the second functional, once it is predicted to gain under 4 meV more in the first or 8 meV in the second, and that gain is counted. One that runs out of steps may have up to 50 meV left. The size correction (after Kumagai and Oba) uses a static permittivity of 7.6 to 16.2 by axis. Of two sites it is on the one that is lowest at a charge of +3, by 0.93 eV in PBEsol. Its other charges were started only there, and on another site its levels may differ.", "Aligned by the mean electrostatic potential, HSE06's valence-band top lies 0.57 eV below r²SCAN's, and its conduction-band bottom 0.22 eV above r²SCAN's, whose gap is 4.29 eV with the supercell's settings. These values leave out spin–orbit coupling, which narrows the ground state's gap by 0.45 eV. Unless it is said below, a deep level stays put while those edges move, so its depth changes by that edge's shift.", "The level (+1/−1) takes more than one electron at once, but there the charge 0 lies 0.00 eV higher, so near that a negative U isn't shown.", "At a charge of +1, it has 5 O at 2.19 to 2.48 Å, where Mg had 5 O at 1.97 to 2.08 Å. At a charge of −1, it has 5 O at 2.25 to 2.62 Å, where Mg had 5 O at 1.97 to 2.08 Å (of which 2 O are now 2.75 Å away), and lies 0.8 Å off the site, and one O atom has moved 0.8 Å off its site.", "At a charge of −1 the defect can capture a hole from the valence-band top, which frees 4.14 eV. The atoms then move, by 5.5 amu^½ Å in mass-weighted distance, and give 1.08 eV to phonons, so the emission peaks at 3.06 eV. Of that relaxation, 0.31 eV is the correction for the cell's size, mostly for the ions' polarisation beyond it. The motion and its forces are only those within the cell. By the forces that set off that motion, the phonons' mean energy is 43 meV, and so the Huang–Rhys factor is 25. That makes the band 0.51 eV wide at half its height in the cold, and 0.61 eV at 300 K. The two states' parabolas cross 2.2 eV up, which is the classical barrier to capture without light. Any error in HSE06's gap passes into these energies. This capture is at the level (0/−1), 4.14 eV above the valence-band top and 0.94 eV below the conduction-band bottom. That isn't among the levels above, since the state at a charge of 0 misses being stable by 0.00 eV where it comes nearest. In that state, with one unpaired electron and 46% of the atoms' spin on one Bi, it has 7 O at 2.26 to 2.75 Å, where Mg had 5 O at 1.97 to 2.08 Å, and lies 0.4 Å off the site, and one O atom has moved 0.8 Å off its site. Stiff modes rule the phonons' mean energy, so the Huang–Rhys factor is a lower bound. The hole is taken from its band's edge, though by this method it first traps itself in this crystal, by 0.78 eV, which would lower the zero-phonon line by as much. In our tests in GaN, this method's emission peaks were 0.15 to 0.9 eV too low.", "O₂ is taken as no richer than at 1000 K and 1 bar, and all else is at 0 K. With the Fermi level less than 1.77 eV above the valence-band top its energy is below zero, so it would form until it had pushed the Fermi level back.", "The remaining notes are on the crystal's structure and ground state.", "The ground state's band edges weren't searched for again with spin–orbit coupling, so its gap with that may be too wide.", "Without spin–orbit coupling, a wide gap in r²SCAN of an oxide of Bi is typically within about 10% of the measured edge of absorption."], "on_the_method": {"known_error": "This sort of defect wasn't checked systematically, but donors' levels deeper than 0.1 eV were 0.4 eV from measured ones on average, and anion vacancies' 0.6 eV; formation energies were 0.5 eV off for Schottky and Frenkel pairs, nearly all in halides, and a like calculation of neutral oxygen vacancies was 0.8 eV off."}}, "run_times": {"this_property": ["Our DFT code, r²SCAN single point (40 atoms, 24 k-points): 18 s on 4 vCPUs (AMD EPYC).", "Our DFT code, HSE06 single point with band energies (40 atoms, 18 k-points, bands at 3 k-points): 3.0 min on 16 vCPUs (AMD EPYC).", "Our DFT code, r²SCAN single point with band energies (40 atoms, 54 k-points, bands at 4 k-points): 22 s on 16 vCPUs (Intel Xeon).", "Our DFT code, r²SCAN DFPT Γ-point phonons, permittivity and Born charges with their ground state (40 atoms, 24 k-points, further k-points of its own for the field's response): 3.3 min on 16 vCPUs (AMD EPYC).", "pydefect, finite-size charge corrections, 31 runs: 2 to 3 s each on 4 vCPUs, summing to 64 s.", "Its runs, timed or not, include those on the perfect crystal, and any on an element, but not those behind its hull of competing phases."]}}